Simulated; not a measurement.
{"formula": "SrCaAu2In4", "space_group": "Amm2", "property": "optical response and colour of a metal", "method": {"name": "r²SCAN", "program": "dft", "known_error": "In our tests on 21 metals, its reflectance near 633 nm missed the measured one by 4 percentage points in the median, but by 19 to 28 in copper, TiN and AuAl₂, and in an earlier test by 38 in VN."}, "notes": ["The spectrum is that of independent particles, without local fields or spin–orbit coupling. The free electrons' damping isn't calculated, but taken as 0.1 eV. The transitions between bands are smeared by 0.1 eV, and their lifetimes, which would smooth peaks and dips, are left out.", "A reflectance is a flat surface's at normal incidence, and the colour is that of its mirror reflection in daylight. They and ε are means over polarisations. The film is free-standing and has that mean ε, and the sunlight is AM1.5G. The sphere is far smaller than the wavelength, and a value for a range is a mean over photon energy. The dip is the lowest clear local minimum from 390 to 750 nm, and its place is only rough.", "r²SCAN puts the filled d bands of Au too high, so any transitions from them begin too low, in a true metal by some tenths of an eV.", "The lowest plasmon is taken as the first energy at which ε₁ rises through zero with an ε₂ under 2, or under 5 if that zero is sharp. The strongest peak of energy loss can lie far higher. Over 8 eV ε₁ often grazes zero, so the plasmon can be many eV wide, and another zero could have counted. Its energy hasn't been tested against measurement."], "values": {"unscreened_plasma_energy_of_free_electrons_eV": 4.36, "least_unscreened_plasma_energy_over_polarisations_eV": 3.98, "polarisation_of_plasmon_and_onset": "along b", "lowest_plasmon_eV": 11.09, "interband_onset_eV": null, "reflectance_percent": {"450 nm": 62, "550 nm": 58, "633 nm": 56, "650 nm": 56}, "permittivity_at_633_nm": {"ε1": -1.2, "ε2": 21}, "dip_in_reflectance": {"wavelength_nm": 660, "reflectance_percent": 56}, "interband_ε2": {"0.5 eV": 36, "0.75 eV": 41, "1 eV": 34, "1.25 eV": 28, "1.5 eV": 25, "2 eV": 20, "3 eV": 13, "5 eV": 4.2}, "plasmonic_quality_−ε1/ε2_at_633_nm": 0.06, "colour_CIELAB": {"L*": 81, "a*": -1, "b*": -4, "C*": 4}, "sunlight_absorbed_by_an_opaque_piece_percent": 39, "daylight_through_a_10_nm_film_percent": 20, "width_of_hyperbolic_range_eV": 0.0, "absorption_of_a_small_sphere_in_water_um2_per_um3": {"400 to 700 nm": 13, "700 to 1350 nm": 5.6}, "mean_interband_ε2_from_800_to_2500_nm": 33}, "structure": {"cell": {"a": 7.638, "b": 4.653, "c": 11.053}, "sites": [["Sr", "2a", 0, 0, 0], ["Ca", "2b", 0.5, 0, 0.1494], ["Au", "2a", 0, 0, 0.2862], ["Au", "2b", 0.5, 0, 0.864], ["In", "4c", 0.2009, 0, 0.7103], ["In", "4c", 0.305, 0, 0.4362]], "relaxed_in": "r²SCAN", "starting_structure": "a calculated one from the Open Quantum Materials Database"}, "ground_state": {"method": "r²SCAN", "program": "dft", "energy_above_hull_meV_per_atom": 7, "magnetic_order": "none"}, "notes_on_the_results": {"notes": ["The free electrons' plasma energy is 4.36 eV (4.3 along a, 4.8 along b and 4.0 along c). The plasmon is given for light polarised along b, where the crystal conducts best. That polarisation's ε₁ first rises through zero at 1.40 eV, but with an ε₂ of 13 that is too damped to count as a plasmon. The lowest zero that is sharp, or has little loss, is the plasmon at 11.09 eV.", "For light polarised along b, the ε₂ of the transitions between bands is already over 1 at 0.3 eV, the lowest energy that is looked at, so no onset is given. A clear window, in which it stays under 1 just above the plasmon, is looked for only where the plasmon lies under 5 eV.", "At 633 nm, by axis, ε is −3.4 + 22i along a, 9.7 + 16i along b and −10 + 25i along c. Depending on the polarisation, it reflects 58% along a, 44% along b and 66% along c, a contrast of 21 points by the unrounded values.", "The absorption of a small sphere of it in water has no strong, clear peak between 0.5 and 5 eV, but rises to 124 μm² per μm³ by 5 eV. The sphere's plasmon needs ε₁ near −3.5 and a small ε₂.", "From 1.41 eV to 2.47 eV, ε₁ is negative for one polarisation and positive for another, and that is the widest of several such stretches. But to count as hyperbolic it has to be larger in size than ε₂ in both, and no such range is 0.05 eV wide. Within that stretch it comes nearest at 2.04 eV, where ε is −3.1 + 22i along a, 10 + 17i along b and −9.6 + 23i along c."]}, "run_times": {"this_property": ["r²SCAN single point with independent-particle optics (8 atoms, 288 k-points, 144-point k-mesh for the optics, 121 bands, k·p interpolation between the k-points): 1.9 min on 4 vCPUs (AMD EPYC)."]}}